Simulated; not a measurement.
{"formula": "TiPt9Al2", "space_group": "P4/mmm", "property": "optical response and colour of a metal", "method": {"name": "r²SCAN", "program": "dft", "known_error": "In our tests on 21 metals, its reflectance near 633 nm missed the measured one by 4 percentage points in the median, but by 19 to 28 in copper, TiN and AuAl₂, and in an earlier test by 38 in VN."}, "notes": ["The spectrum is that of independent particles, without local fields or spin–orbit coupling. The free electrons' damping isn't calculated, but taken as 0.1 eV. The transitions between bands are smeared by 0.1 eV, and their lifetimes, which would smooth peaks and dips, are left out.", "A reflectance is a flat surface's at normal incidence, and the colour is that of its mirror reflection in daylight. They and ε are means over polarisations. The film is free-standing and has that mean ε, and the sunlight is AM1.5G. The sphere is far smaller than the wavelength, and a value for a range is a mean over photon energy.", "The lowest plasmon is taken as the first energy at which ε₁ rises through zero with an ε₂ under 2, or under 5 if that zero is sharp. The strongest peak of energy loss can lie far higher. Over 8 eV ε₁ often grazes zero, so the plasmon can be many eV wide, and another zero could have counted. Its energy hasn't been tested against measurement."], "values": {"unscreened_plasma_energy_of_free_electrons_eV": 3.73, "polarisation_of_plasmon_and_onset": "none, as they are those of the mean ε", "lowest_plasmon_eV": 21.7, "interband_onset_eV": null, "reflectance_percent": {"450 nm": 63, "550 nm": 63, "633 nm": 61, "650 nm": 60}, "permittivity_at_633_nm": {"ε1": 12, "ε2": 39}, "interband_ε2": {"0.5 eV": 21, "0.75 eV": 31, "1 eV": 30, "1.25 eV": 35, "1.5 eV": 31, "2 eV": 39, "3 eV": 21, "5 eV": 5.7}, "colour_CIELAB": {"L*": 83, "a*": -2, "b*": -1, "C*": 2}, "sunlight_absorbed_by_an_opaque_piece_percent": 40, "daylight_through_a_10_nm_film_percent": 10, "width_of_hyperbolic_range_eV": 0.0, "absorption_of_a_small_sphere_in_water_um2_per_um3": {"400 to 700 nm": 8.6, "700 to 1350 nm": 2.9}, "mean_interband_ε2_from_800_to_2500_nm": 31}, "structure": {"cell": {"a": 3.902, "c": 11.681}, "sites": [["Ti", "1a", 0, 0, 0], ["Pt", "1c", 0.5, 0.5, 0], ["Pt", "2e", 0, 0.5, 0.5], ["Pt", "2h", 0.5, 0.5, 0.3333], ["Pt", "4i", 0, 0.5, 0.1658], ["Al", "2g", 0, 0, 0.3374]], "relaxed_in": "r²SCAN", "starting_structure": "a calculated one from the Alexandria database"}, "ground_state": {"method": "r²SCAN", "program": "dft", "energy_above_hull_meV_per_atom": 0, "magnetic_order": "none"}, "notes_on_the_results": {"notes": ["The mean ε₁ first rises through zero at 0.51 eV, but with an ε₂ of 32 that is too damped to count as a plasmon. The lowest zero that is sharp, or has little loss, is the plasmon at 21.70 eV.", "Up to 8 eV, the mean ε₂ of the transitions between bands has a local peak of 38 at 2.2 eV. It is already over 1 at 0.3 eV, the lowest energy that is looked at, so no onset is given. A clear window, in which it stays under 1 just above the plasmon, is looked for only where the plasmon lies under 5 eV.", "The absorption of a small sphere of it in water has no strong, clear peak between 0.5 and 5 eV, but rises to 90 μm² per μm³ by 5 eV. The sphere's plasmon needs ε₁ near −3.5 and a small ε₂.", "From 6.60 eV to 7.06 eV, ε₁ is negative for one polarisation and positive for another, and that is the widest of several such stretches. But to count as hyperbolic it has to be larger in size than ε₂ in both, and no such range is 0.05 eV wide. Within that stretch it comes nearest at 6.65 eV, where ε is 0.17 + 6.0i across c and −0.17 + 6.5i along c."]}, "run_times": {"this_property": ["r²SCAN single point with independent-particle optics (12 atoms, 324 k-points, 162-point k-mesh for the optics, 196 bands, k·p interpolation between the k-points): 2.5 min on 4 vCPUs (AMD EPYC)."]}}